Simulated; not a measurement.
{"formula": "Ba3AlF9", "space_group": "Pnma", "property": "point defect", "of": {"defect": "Be on Al's site"}, "method": {"name": "r²SCAN supercell at one k-point, searched from several starting structures in PBEsol, corrected for its size, and set against HSE06's band edges", "program": "VASP 6.6.1, with our DFT code for the band edges and the permittivity, and pydefect 0.10.1 for the correction", "known_error": "Twenty-four acceptors' levels were 0.26 eV from measured ones on average, and mostly too deep; formation energies were 0.5 eV off for Schottky and Frenkel pairs, nearly all in halides, and a like calculation of neutral oxygen vacancies was 0.8 eV off."}, "notes": ["Charges from +1 to −1 were calculated, in a supercell of 104 atoms whose images lie 11.1 Å apart. There, at one mean-value k-point, away from Γ, VASP relaxed nine defect structures with PBEsol, and then, with r²SCAN, the best at each charge that the defect held. A relaxation stops, often at its first step in the second functional, once it is predicted to gain under 4 meV more in the first or 8 meV in the second, and that gain is counted. One that runs out of steps may have up to 50 meV left. The size correction (after Kumagai and Oba) uses a static permittivity of 8 to 55 by axis.", "Only the nearest neighbours are listed, so longer bonds may be left out.", "The remaining notes are on the crystal's structure and ground state.", "The gap of a halide in r²SCAN is typically 25 to 35% too narrow, by our tests."], "caution": "Some of these results are doubtful; see the notes after them.", "structure": {"cell": {"a": 10.072, "b": 5.543, "c": 14.835}, "sites": [["Ba", "4c", 0.053, 0.25, 0.1015], ["Ba", "4c", 0.1699, 0.25, 0.5429], ["Ba", "4c", 0.2653, 0.25, 0.8202], ["Al", "4c", 0.4788, 0.25, 0.1682], ["F", "4c", 0.1381, 0.25, 0.275], ["F", "4c", 0.3281, 0.25, 0.1011], ["F", "4c", 0.3601, 0.25, 0.6523], ["F", "8d", 0.0458, 0.0179, 0.4071], ["F", "8d", 0.0812, 0.5192, 0.7413], ["F", "8d", 0.1491, 0.0032, 0.9567]], "relaxed_in": "r²SCAN", "starting_structure": "a measured one from the Crystallography Open Database"}, "values": {"stable_charges": null, "transition_levels": null, "formation_energy_with_fermi_level_at_valence_band_top_eV": null, "formation_energy_with_fermi_level_in_mid_gap_eV": null}, "ground_state": {"method": "r²SCAN", "program": "our DFT code", "energy_above_hull_meV_per_atom": 8, "magnetic_order": "none"}, "notes_on_the_results": {"notes": ["The band edges are HSE06's, by our DFT code, 8.9 eV apart. Aligned by the mean electrostatic potential, HSE06's valence-band top lies 1.06 eV below r²SCAN's, and its conduction-band bottom 0.29 eV above r²SCAN's, whose gap is 7.61 eV with the supercell's settings. Unless it is said below, a deep level stays put while those edges move, so its depth changes by that edge's shift.", "The defect's levels aren't settled, since at a charge of +1 a run didn't finish or didn't settle.", "The study goes on without counting those runs of the defect, so none of the numbers below is settled. That leaves no calculated state at a charge of +1, though one there may be stable. It may lie far lower, so any formation energy below may be far too high, and any charge beyond those that were calculated is a guess. As the Fermi level rises through the gap, the defect's charge goes from 0 to −1. (0/−1) lies 2.69 eV above the valence-band top and 6.26 eV below the conduction-band bottom: its hole traps itself on a single F (one with 3 Ba and 1 Be neighbours). That comes from the closed shell's own orbital, counted from the band edge, which avoids the self-interaction that spreads such a carrier. This level moves with that edge, so HSE06's shift is no part of its depth.", "At a charge of −1, it has 4 F at 1.57 to 1.61 Å, where Al had 6 F at 1.78 to 1.83 Å (of which 2 F are now 2.68 Å away), and lies 0.4 Å off the site. At a charge of 0 the defect has the trapped hole. 82% of its orbital is on one F, with 14% on another F nearby. The first F's bond to Be, of 1.59 Å, lengthens by 1.18 Å, and its 3 bonds to Ba, of 2.66 to 3.17 Å, change by between −0.06 and +0.18 Å. The F moves 0.66 Å relative to those neighbours.", "Formation energy, not settled: −0.85 eV with the Fermi level in mid-gap (0.94 eV at the valence-band top and −5.32 eV at the conduction-band bottom), under the conditions of growth that favour the defect most, with chemical potentials, counted from the elements at 0 K, of −8.92 eV for Be and −12.82 eV for Al, in equilibrium with F₂ gas at 1000 K and 1 bar, solid BaF₂ from the Materials Project, solid Ba₃Al₂F₁₂ from the Materials Project and solid BaBeF₄ from the Materials Project. Where the energy is below zero, the defect would form until it had moved the Fermi level. These energies put the crystal 8 meV per atom above its competing phases of other formulas, which is within the functional's error, so it is taken as level with them, which narrows the chemical potentials' range or fixes them.", "At a charge of 0 the defect can capture an electron from the conduction-band bottom, which frees 6.26 eV. Its luminescence isn't settled, since its levels aren't, so these numbers are only for information. The atoms then move, by 10.4 amu^½ Å in mass-weighted distance, and give 2.44 eV to phonons, so the emission peaks at 3.82 eV. Of that relaxation, 0.65 eV is the correction for the cell's size, mostly for the ions' polarisation beyond it. The motion and its forces are only those within the cell. By the forces that set off that motion, the phonons' mean energy is 41 meV, and so the Huang–Rhys factor is 59. That makes the band 0.75 eV wide at half its height in the cold, and 0.92 eV at 300 K. The two states' parabolas cross 1.5 eV up, which is the classical barrier to capture without light. Any error in HSE06's gap passes into these energies.", "At a charge of +1 at least one starting structure didn't settle, or rearranged the whole cell, and is left out."]}, "run_times": {"this_property": ["Our DFT code, r²SCAN single point (52 atoms, 12 k-points): 26 s on 4 vCPUs (AMD EPYC).", "Our DFT code, HSE06 single point (52 atoms, 8 k-points): 2.5 min on 32 vCPUs (AMD EPYC).", "Our DFT code, r²SCAN single point with band energies (52 atoms, 30 k-points, bands at 4 k-points): 21 s on 16 vCPUs (AMD EPYC).", "Our DFT code, r²SCAN DFPT Γ-point phonons, permittivity and Born charges with their ground state (52 atoms, 12 k-points, further k-points of its own for the field's response): 3.6 min on 16 vCPUs (AMD EPYC).", "pydefect, finite-size charge corrections, 20 runs: 2 to 6 s each on 4 vCPUs, summing to 56 s.", "Its runs, timed or not, include those on the perfect crystal, and any on an element, but not those behind its hull of competing phases."]}}